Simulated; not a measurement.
{"formula": "Al19CrO30", "space_group": "P1", "property": "spontaneous polarisation and its reversal", "method": {"name": "r²SCAN+U (U = 1 eV on Cr), by the Berry phase along a path from a relaxed non-polar structure, at 0 K", "program": "The DFT code, with our own scripts for that structure, the path, the branch and the barrier", "known_error": "In our tests on 22 ferroelectric phases, the polarisation at 0 K was typically 28% from the one measured at finite temperature and usually too high, by half or more in all five with barriers under 5 meV per atom. At worst it was 6.6 times the measured one in SrBi₂Ta₂O₉ and 3.5 times in Sn₂P₂S₆, or 1.9 and 2.3 times other published values, which we took up only after seeing those misses. No measurement tests the barrier or the field."}, "notes": ["The polarisation by this route is the change from the reference, a non-polar structure halfway to the reversed crystal, on the one branch that the Berry phase follows over 11 points of a path from there to the crystal, which are interpolated and not relaxed. It is the charge that this route carries, and one that moves other atoms, or turns whole molecules, can give another size or the opposite sign.", "The components add as vectors along the cell's oblique axes, and so aren't projections.", "The reference was relaxed with its symmetry held, and is given with its own axes, origin and order of sites.", "The shifts of the crystal's sites run from the reference to the crystal, and are measured from the mean of the O atoms.", "The ideal field comes from the path's steepest slope of the energy against the polarisation, with the whole crystal turning over at once. Real crystals switch at far lower fields, by moving the walls between domains, if they don't break down first.", "Of three far references that were found, DFT was given only the two that a learned potential, PET-OMat, chose after relaxing each itself. No value here is the potential's.", "References were sought only in the crystal's primitive cell. An antipolar order that needs a larger cell wasn't tried, and could lie far lower, even below the crystal.", "The remaining notes are on the crystal's structure and ground state.", "In our tests on oxides, the gap in r²SCAN with a U missed measured ones by 0.5 eV on average, and was about as often too wide as too narrow.", "r²SCAN+U can choose the wrong magnetic order, or give one to a crystal that really has none."], "caution": "Some of these results are doubtful; see the notes after them.", "values": {"spontaneous_polarisation_μC_per_cm2": null, "switching_barrier_upper_bound_meV_per_atom": 198, "polar_well_depth_upper_bound_meV_per_atom": 52.4, "ideal_switching_field_upper_bound_MV_per_cm": 108, "polarisation_by_this_route_μC_per_cm2": 121, "its_components_along_the_axes_μC_per_cm2": {"a": 62.1, "b": -134, "c": 36.8}, "quanta_between_branches_μC_per_cm2": {"a": 17.9, "b": 19.2, "c": 74.0}, "shifts_along_the_polarisation_Å": {"Al1": 0.12, "Al2": 1.59, "Al3": 0.1, "Al4": 0.14, "Al5": 0.36, "Al6": 1.54, "Al7": 1.56, "Al8": 0.13, "Al9": 0.13, "Al10": 0.39, "Al11": 0.15, "Al12": 0.35, "Al13": 1.55, "Al14": 0.13, "Al15": 0.08, "Al16": 0.24, "Al17": 0.14, "Al18": 0.36, "Al19": 1.55, "Cr": 0.21, "O1": -0.09, "O2": 0.03, "O3": -0.05, "O4": 0.09, "O5": 0.08, "O6": 0.12, "O7": 0.12, "O8": 0.03, "O9": -0.05, "O10": -0.11, "O11": -0.13, "O12": -0.07, "O13": -0.08, "O14": 0.06, "O15": -0.02, "O16": 0.09, "O17": -0.11, "O18": 0.12, "O19": 0.13, "O20": 0.04, "O21": 0.06, "O22": 0.09, "O23": 0.09, "O24": -0.1, "O25": -0.11, "O26": -0.05, "O27": -0.04, "O28": -0.13, "O29": -0.11, "O30": 0.12}, "reference_band_gap_eV": 3.05, "reference_energy_above_the_crystal_meV_per_atom": 52.4, "reference_structure": {"space_group": "P-1", "cell": {"a": 4.793, "b": 5.16, "c": 19.873, "alpha": 85.99, "beta": 89.77, "gamma": 62.59}, "sites": [["Al", "1a", 0, 0, 0], ["Al", "2i", 0.0201, 0.9429, 0.8564], ["Al", "2i", 0.0743, 0.8624, 0.4369], ["Al", "2i", 0.0897, 0.8274, 0.3003], ["Al", "2i", 0.2161, 0.568, 0.596], ["Al", "2i", 0.2641, 0.4538, 0.0433], ["Al", "2i", 0.3184, 0.3632, 0.8979], ["Al", "2i", 0.3257, 0.3433, 0.7567], ["Al", "2i", 0.3744, 0.2581, 0.342], ["Al", "2i", 0.3893, 0.228, 0.2013], ["Cr", "1f", 0.5, 0, 0.5], ["O", "2i", 0.0438, 0.6062, 0.3777], ["O", "2i", 0.0473, 0.2117, 0.4787], ["O", "2i", 0.1012, 0.492, 0.2534], ["O", "2i", 0.1086, 0.0944, 0.3528], ["O", "2i", 0.1324, 0.3398, 0.119], ["O", "2i", 0.1805, 0.2552, 0.9791], ["O", "2i", 0.2302, 0.9423, 0.2178], ["O", "2i", 0.2463, 0.8088, 0.0791], ["O", "2i", 0.2899, 0.1015, 0.8463], ["O", "2i", 0.3073, 0.6897, 0.9527], ["O", "2i", 0.3474, 0.9921, 0.7227], ["O", "2i", 0.3557, 0.5903, 0.8231], ["O", "2i", 0.3637, 0.8589, 0.5851], ["O", "2i", 0.4697, 0.4571, 0.6834], ["O", "2i", 0.4872, 0.7033, 0.4476]]}}, "structure": {"cell": {"a": 4.771, "b": 5.141, "c": 19.774, "alpha": 85.64, "beta": 89.98, "gamma": 62.36}, "sites": [["Al", "1a", 0, 0, 0], ["Al", "1a", 0.0115, 0.9723, 0.857], ["Al", "1a", 0.0989, 0.7982, 0.2991], ["Al", "1a", 0.1137, 0.7684, 0.1588], ["Al", "1a", 0.1986, 0.598, 0.5979], ["Al", "1a", 0.2134, 0.5687, 0.4576], ["Al", "1a", 0.3126, 0.3681, 0.7563], ["Al", "1a", 0.3985, 0.1983, 0.1996], ["Al", "1a", 0.4147, 0.1693, 0.0596], ["Al", "1a", 0.4987, 0.9982, 0.4982], ["Al", "1a", 0.5133, 0.9687, 0.358], ["Al", "1a", 0.598, 0.8002, 0.7969], ["Al", "1a", 0.6133, 0.7686, 0.6566], ["Al", "1a", 0.6987, 0.5982, 0.0997], ["Al", "1a", 0.716, 0.5701, 0.9592], ["Al", "1a", 0.7986, 0.3982, 0.3987], ["Al", "1a", 0.8136, 0.3687, 0.2584], ["Al", "1a", 0.8985, 0.1979, 0.6976], ["Al", "1a", 0.9132, 0.1686, 0.5572], ["Cr", "1a", 0.2967, 0.4056, 0.8981], ["O", "1a", 0.0496, 0.2835, 0.478], ["O", "1a", 0.0724, 0.5447, 0.2403], ["O", "1a", 0.0786, 0.1446, 0.3398], ["O", "1a", 0.1331, 0.4225, 0.1184], ["O", "1a", 0.14, 0.022, 0.2178], ["O", "1a", 0.1581, 0.285, 0.9822], ["O", "1a", 0.2508, 0.8826, 0.0796], ["O", "1a", 0.2702, 0.1395, 0.8358], ["O", "1a", 0.2829, 0.7521, 0.9401], ["O", "1a", 0.3335, 0.0226, 0.715], ["O", "1a", 0.3384, 0.6253, 0.8142], ["O", "1a", 0.3621, 0.8833, 0.5774], ["O", "1a", 0.45, 0.483, 0.6772], ["O", "1a", 0.4723, 0.7446, 0.4394], ["O", "1a", 0.4785, 0.3444, 0.539], ["O", "1a", 0.5336, 0.6222, 0.3173], ["O", "1a", 0.5397, 0.2222, 0.4169], ["O", "1a", 0.5626, 0.4833, 0.1791], ["O", "1a", 0.6498, 0.0835, 0.2788], ["O", "1a", 0.6699, 0.3468, 0.0406], ["O", "1a", 0.6788, 0.945, 0.1405], ["O", "1a", 0.7408, 0.8243, 0.0179], ["O", "1a", 0.7509, 0.2208, 0.9178], ["O", "1a", 0.7611, 0.0844, 0.7772], ["O", "1a", 0.84, 0.6934, 0.8781], ["O", "1a", 0.8725, 0.9444, 0.6387], ["O", "1a", 0.878, 0.5453, 0.7384], ["O", "1a", 0.9334, 0.8222, 0.5165], ["O", "1a", 0.9393, 0.4225, 0.6161], ["O", "1a", 0.9622, 0.6835, 0.3784]], "relaxed_in": "r²SCAN+U (U = 1 eV on Cr)", "starting_structure": "a calculated one from the Materials Project"}, "ground_state": {"method": "r²SCAN+U", "program": "dft", "energy_above_hull_meV_per_atom": 5, "magnetic_order": "ferromagnetic", "kind_of_order_is_decided_in_this_method": false}, "notes_on_the_results": {"notes": ["The polarisation is given as this route's and not as the crystal's, since the crystal nearly has a centre of symmetry but for the order of its elements. The route takes ions to other sites, and the crystal's own distortion may give far less.", "The path has a hump, 44% of the way from the crystal to the reference. It may be far smaller or absent on a better path, and another route could be easier. Without the hump, the barrier would be the reference's own height.", "The path has a gap at every point that was calculated.", "The search went on to far references, which take a large shear, or a shift of over 1.2 Å for some atom or 0.56 Å as a root mean square. Their paths' values are printed only for comparison, since a real crystal may well not switch by so long a route.", "A far one, in space group P-1, lies 252 meV per atom above the crystal. Its unrelaxed path's barrier is 333 meV per atom, and it carries 99.5 μC/cm².", "A far one, in space group P-1, lies 222 meV per atom above the crystal. Its unrelaxed path's barrier is 338 meV per atom, and it carries 99.5 μC/cm².", "The remaining notes are on the crystal's structure and ground state.", "The magnetic order is undecided, since the lowest states are too close to rank with confidence.", "The gap depends on the order: in r²SCAN+U and on the same k-points, another state, with opposed spins and no net moment, has a gap that is 0.10 eV wider."]}, "run_times": {"this_property": ["r²SCAN+U relaxation, 4 runs (50 atoms, spin-polarised): from 65 s (30 k-points, 12 steps) to 2.1 min (98 k-points, 7 steps) on 16 vCPUs (AMD EPYC), summing to 6.7 min.", "r²SCAN+U single point, 3 runs (50 atoms, 98 k-points, spin-polarised): 53 to 73 s each on 16 vCPUs (AMD EPYC), summing to 3.0 min.", "r²SCAN+U single point with band energies, 6 runs (50 atoms, 98 k-points, spin-polarised): from 69 s (bands at 47 k-points) to 2.1 min (bands at 108 k-points) on 16 vCPUs (AMD EPYC), summing to 9.3 min.", "r²SCAN+U single point with Berry-phase polarisation, 34 runs (50 atoms, 60 k-points, spin-polarised): 33 to 85 s each on 16 vCPUs (AMD EPYC), summing to 34 min.", "The learned potential PET-OMat, screening of polarisation-switching paths (50 atoms, 3 paths): 61 s on 4 vCPUs (AMD EPYC).", "Together these used 14 vCPU-hours."]}}